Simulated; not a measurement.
{"formula": "Na3Th(PO4)(P2O7)", "space_group": "P-1", "property": "elastic stiffness", "method": {"name": "r²SCAN, from the stresses under strains of about 1% with the atoms relaxed, at 0 K", "program": "dft", "known_error": "In our tests of r²SCAN on semiconductors and insulators without moments, the bulk modulus was typically 6% from the measured one (167 crystals), and the shear modulus 4%, mostly too high (57)."}, "notes": ["The constants are the independent ones, in Voigt's notation, with x along a and y in the plane of a and b.", "The first three moduli are a polycrystal's, as Hill's means of Reuss's and Voigt's bounds, and they give the sound speeds and the Debye temperature. The hydrostatic bulk modulus is a single crystal's, in the limit of zero pressure. The minimum conductivity is Cahill's estimate of what vibrations alone would carry in the same solid fully disordered, at high temperature, and isn't the crystal's.", "An elastically stable crystal can still have unstable vibrations.", "The values leave out spin–orbit coupling.", "The remaining notes are on the crystal's structure and ground state.", "The gap in r²SCAN is typically 20 to 30% too narrow, by our tests."], "structure": {"cell": {"a": 6.491, "b": 8.691, "c": 8.882, "alpha": 109.42, "beta": 93.3, "gamma": 103.71}, "sites": [["Na", "2i", 0.0972, 0.3209, 0.4363], ["Na", "2i", 0.1346, 0.5041, 0.8645], ["Na", "2i", 0.1931, 0.9085, 0.957], ["Th", "2i", 0.4255, 0.1655, 0.7114], ["P", "2i", 0.0943, 0.8837, 0.2953], ["P", "2i", 0.3546, 0.3623, 0.1294], ["P", "2i", 0.4022, 0.7213, 0.638], ["O", "2i", 0.0029, -0.0039, 0.7587], ["O", "2i", 0.093, 0.2382, 0.6659], ["O", "2i", 0.1228, 0.3583, 0.1066], ["O", "2i", 0.2008, 0.5986, 0.6473], ["O", "2i", 0.2081, 0.7801, 0.1656], ["O", "2i", 0.2723, 0.973, 0.4442], ["O", "2i", 0.3895, 0.3196, 0.2922], ["O", "2i", 0.4133, 0.2207, 0.9968], ["O", "2i", 0.413, 0.903, 0.7455], ["O", "2i", 0.4403, 0.7022, 0.4669], ["O", "2i", 0.4873, 0.4662, 0.8386]], "relaxed_in": "r²SCAN", "starting_structure": "a calculated one from the Materials Project"}, "values": {"bulk_modulus_GPa": 68.6, "shear_modulus_GPa": 26.7, "young_modulus_GPa": 71.0, "poisson_ratio": 0.33, "elastically_stable": true, "elastic_constants_GPa": {"C11": 123, "C12": 43.2, "C13": 71.8, "C22": 104, "C23": 38.2, "C33": 102, "C44": 24.6, "C55": 37.6, "C66": 21.8, "C14": -2.4, "C15": 5.1, "C16": -7.0, "C24": 0.8, "C25": 4.4, "C26": -6.8, "C34": -5.5, "C35": 1.2, "C36": 0.1, "C45": 7.0, "C46": 0.6, "C56": 0.6}, "density_g_per_cm3": 4.17, "hydrostatic_bulk_modulus_GPa": 66.7, "bulk_modulus_bounds_GPa": [66.7, 70.5], "shear_modulus_bounds_GPa": [25.0, 28.5], "universal_anisotropy_index": 0.74, "bulk_over_shear_modulus": 2.56, "young_moduli_along_x_y_z_GPa": [67.0, 83.8, 55.9], "linear_compressibilities_along_x_y_z_per_TPa": [2.94, 6.72, 5.34], "longitudinal_sound_speed_km_per_s": 5.0, "transverse_sound_speed_km_per_s": 2.53, "mean_sound_speed_km_per_s": 2.84, "debye_temperature_K": 363, "minimum_lattice_thermal_conductivity_W_per_m_K": 1.0}, "ground_state": {"method": "r²SCAN", "program": "dft", "energy_above_hull_meV_per_atom": 0, "magnetic_order": "none"}, "run_times": {"this_property": ["r²SCAN relaxation in a fixed cell for the elastic constants, 13 runs (36 atoms, 45 k-points): from 46 s (7 steps) to 68 s (8 steps) on 16 vCPUs (AMD EPYC), summing to 12 min."]}}